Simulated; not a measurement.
{"material": "amorphous Al₂O₃ on monolayer MoSe₂", "family": "amorphous insulators on monolayer channels", "design": {"channel": "MoSe2", "host": "Al", "guest": null, "share": 0.5, "nitrogen": 0}, "what": "one periodic stack of amorphous Al₂O₃ and monolayer MoSe₂, with two interfaces", "formula": "Al58Mo12H8O91Se24", "method": "A stack is periodic, with one perfect trigonal prismatic sheet of 12 formula units between the two faces of a film of the insulator. The film was melted and quenched alone by the learned potential PET-MAD, with every mass set to 25 u, and four hydrogens on each face, which extra anions balance (two H₂O in an oxide). Restraints kept it within 21 Å, the anions apart, and each hydrogen on an anion near its face. That potential, with D3's dispersion, laid the sheet on the film and set the stack's height. Then r²SCAN+rVV10 relaxed its atoms for up to about eight steps at Γ, and r²SCAN at one other k-point lined up the sheet and the film's middle by the potentials at their atoms. The insulator's edges are medians over 6 cells of the glass alone, which PET-MAD quenched and r²SCAN relaxed. They are from PBE0 with 1/ε∞ of exact exchange, in one snapshot of PET-MAD's zero-point and 300 K vibrations. The sheet is cut from the 2H crystal, as r²SCAN+rVV10 relaxes that. Its edges are the free sheet's in HSE06, each moved as spin–orbit coupling moves r²SCAN's. The code is our DFT code, but for the crystal, the spin–orbit shifts and the glass's ε∞, which are VASP's.", "check_against_measurements": {"summary": "This method failed its check, against 20 barriers for holes by photoemission on MoS₂ and WS₂ of one or more layers. A change of insulator was 1.31 eV off (root mean square), where 0.5 was allowed and predicting no change gives 1.28. The values were 1.0 eV off, and the worst, one each of TiO₂ and ZnO, 2.5 eV. Three changes of channel on silica were 0.95 eV off, against 0.57. Six conduction edges by internal photoemission were from 0.4 eV too low to 1.4 eV too high. These figures are from before hydrogen was tethered to the anions in the melt. The channel's gap, which the barrier for electrons subtracts, is unchecked, as are the density, the permittivity and the bonds.", "properties": {}}, "caveats": ["The barriers rest on the dipoles of the film's faces, which the potential and the assumed amount of hydrogen set, and the standard errors leave that out. The potential feels no long-range field, and nothing keeps a film unpolarised. So a stack's barriers are for the film's middle, between faces whose own can differ by 2 eV. An insulator that is grown on a sheet may meet it quite differently, and its screening of the sheet's gap isn't included.", "A stack has a gap if r²SCAN gives it over 0.3 eV at its one k-point. The others are averaged in, and the mean is unsound if they are the majority.", "By our own rule, a cell is partly crystallised if its cations' strongest Bragg peak is over half a perfect crystal's. Glassy ones have 0.15 to 0.4 of it, and some lie between.", "The hybrid's gaps of these glasses can miss those of real films by about 2 eV either way. Silica's is 9.9 eV against a measured 8.9 (Afanas'ev and Stesmans, 2000).", "The quick quench leaves defects in some films, such as molecules of water, or silicon with under four anions."], "this_stack": {"electron_barrier_ev": 1.087, "hole_barrier_ev": 4.364, "r2scan_gap_at_one_k_point_ev": 2.0}, "mean_of_all_stacks": {"electron_barrier_ev": 1.674, "hole_barrier_ev": 3.777, "percent_with_a_gap": 100.0}, "partly_crystallised": false, "strongest_bragg_peak_of_the_cations": 0.28, "closest_pair_across_without_hydrogen": {"atoms": "Se–O", "angstrom": 3.02}, "hydrogens_on_no_anion": 0, "quench_ps": 14.4, "structure_from_learned_potential": {"lattice_angstrom": [[11.46, 0.0, 0.0], [-5.73, 9.924, 0.0], [0.0, 0.0, 25.819]], "sites_fractional": [["Mo", 0.1499, 0.6852, 0.06], ["Se", 0.8162, 0.3531, 0.9955], ["Se", 0.8159, 0.3524, 0.124], ["Mo", 0.3159, 0.0177, 0.0597], ["Se", 0.9834, 0.6857, 0.997], ["Se", 0.9827, 0.685, 0.1244], ["Mo", 0.149, 0.1846, 0.0599], ["Se", 0.8145, 0.8541, 0.998], ["Se", 0.8135, 0.8507, 0.1238], ["Mo", 0.3151, 0.5185, 0.0593], ["Se", 0.9821, 0.1859, 0.9962], ["Se", 0.9835, 0.1879, 0.1235], ["Mo", 0.4815, 0.8521, 0.0598], ["Se", 0.149, 0.5193, 0.9951], ["Se", 0.1495, 0.5186, 0.1238], ["Mo", 0.4828, 0.3515, 0.0597], ["Se", 0.1481, 0.0171, 0.996], ["Se", 0.1499, 0.0185, 0.1241], ["Mo", 0.6466, 0.6841, 0.06], ["Se", 0.3155, 0.3507, 0.9959], ["Se", 0.3159, 0.352, 0.1235], ["Mo", 0.8146, 0.0203, 0.0607], ["Se", 0.4815, 0.6857, 0.9953], ["Se", 0.4806, 0.6849, 0.1239], ["Mo", 0.6492, 0.1859, 0.0598], ["Se", 0.3153, 0.8513, 0.9953], ["Se", 0.3157, 0.8521, 0.1242], ["Mo", 0.8158, 0.5186, 0.0601], ["Se", 0.4822, 0.1846, 0.9956], ["Se", 0.4821, 0.1852, 0.1237], ["Mo", 0.9826, 0.8517, 0.0607], ["Se", 0.6496, 0.5192, 0.9958], ["Se", 0.6484, 0.5183, 0.1239], ["Mo", 0.9827, 0.3536, 0.0595], ["Se", 0.6489, 0.019, 0.9958], ["Se", 0.6474, 0.0189, 0.1244], ["O", 0.1116, 0.2902, 0.7893], ["Al", 0.6743, 0.0954, 0.5012], ["Al", 0.5234, 0.4244, 0.7698], ["O", 0.521, 0.895, 0.6906], ["Al", 0.9792, 0.2122, 0.4772], ["Al", 0.8263, 0.0688, 0.6582], ["O", 0.8857, 0.4469, 0.5253], ["O", 0.248, 0.0567, 0.7482], ["O", 0.4011, 0.1007, 0.4438], ["Al", 0.6044, 0.4528, 0.4832], ["Al", 0.9861, 0.9413, 0.526], ["Al", 0.0556, 0.4787, 0.5273], ["Al", 0.0497, 0.2668, 0.7257], ["O", 0.872, 0.7758, 0.718], ["Al", 0.3644, 0.1613, 0.7049], ["Al", 0.9882, 0.9736, 0.2788], ["O", 0.5747, 0.7853, 0.4769], ["O", 0.3385, 0.9466, 0.3541], ["Al", 0.7932, 0.5973, 0.6987], ["O", 0.695, 0.7838, 0.3899], ["Al", 0.4316, 0.5781, 0.5857], ["O", 0.5591, 0.548, 0.4444], ["Al", 0.2585, 0.3368, 0.5043], ["Al", 0.9595, 0.3563, 0.6325], ["O", 0.9922, 0.0723, 0.3313], ["O", 0.4505, 0.6045, 0.6898], ["Al", 0.8434, 0.928, 0.3651], ["Al", 0.5868, 0.0519, 0.7167], ["O", 0.4708, 0.8305, 0.3758], ["O", 0.3885, 0.7087, 0.7565], ["O", 0.2009, 0.794, 0.7681], ["O", 0.2779, 0.8318, 0.4576], ["O", 0.9534, 0.3179, 0.8739], ["O", 0.0202, 0.6049, 0.8788], ["O", 0.4259, 0.3376, 0.714], ["O", 0.8192, 0.6716, 0.6313], ["O", 0.713, 0.4147, 0.4475], ["Al", 0.6178, 0.8844, 0.4147], ["O", 0.5689, 0.0016, 0.4482], ["O", 0.9078, 0.9149, 0.8055], ["O", 0.805, 0.3438, 0.6151], ["Al", 0.3597, 0.4269, 0.681], ["Al", 0.0056, 0.9533, 0.8613], ["Al", 0.226, 0.8824, 0.5159], ["O", 0.8873, 0.6714, 0.4551], ["O", 0.9634, 0.9626, 0.4194], ["O", 0.8562, 0.1109, 0.8236], ["O", 0.1048, 0.3568, 0.5074], ["Al", 0.5193, 0.6663, 0.754], ["O", 0.3774, 0.51, 0.5202], ["Al", 0.4561, 0.161, 0.5074], ["O", 0.8235, 0.1991, 0.4672], ["Al", 0.0167, 0.4769, 0.8455], ["Al", 0.8213, 0.9875, 0.7776], ["Al", 0.8881, 0.439, 0.732], ["Al", 0.5412, 0.169, 0.8191], ["O", 0.3225, 0.604, 0.4293], ["Al", 0.4585, 0.6144, 0.4672], ["O", 0.6014, 0.6907, 0.5733], ["O", 0.7581, 0.0223, 0.3812], ["O", 0.677, 0.8145, 0.7712], ["Al", 0.6164, 0.606, 0.3778], ["O", 0.2154, 0.3705, 0.8765], ["Al", 0.8962, 0.6952, 0.3294], ["Al", 0.0652, 0.1512, 0.5841], ["O", 0.2197, 0.1004, 0.3692], ["Al", 0.4007, 0.2788, 0.5935], ["O", 0.2716, 0.6725, 0.32], ["O", 0.188, 0.3309, 0.6853], ["Al", 0.3902, 0.7307, 0.6835], ["Al", 0.2422, 0.9546, 0.7981], ["O", 0.5098, 0.3223, 0.3796], ["Al", 0.6818, 0.3796, 0.38], ["O", 0.8201, 0.8131, 0.5323], ["Al", 0.926, 0.8487, 0.6574], ["Al", 0.8863, 0.5235, 0.4654], ["O", 0.8392, 0.6492, 0.8157], ["O", 0.9605, 0.6082, 0.7129], ["O", 0.9043, 0.0955, 0.722], ["Al", 0.1204, 0.7541, 0.7061], ["O", 0.047, 0.8036, 0.3715], ["O", 0.1777, 0.5414, 0.8142], ["O", 0.9665, 0.0157, 0.2184], ["Al", 0.8308, 0.1968, 0.3961], ["O", 0.3676, 0.676, 0.6097], ["O", 0.8416, 0.9335, 0.6375], ["Al", 0.2846, 0.7189, 0.803], ["O", 0.4191, 0.435, 0.6163], ["Al", 0.7958, 0.7464, 0.7788], ["Al", 0.1884, 0.9466, 0.3431], ["O", 0.0797, 0.4926, 0.5971], ["Al", 0.2133, 0.6536, 0.4581], ["O", 0.7341, 0.4122, 0.7024], ["Al", 0.2559, 0.4405, 0.8136], ["O", 0.8861, 0.3931, 0.7959], ["Al", 0.0305, 0.2229, 0.8544], ["O", 0.1861, 0.8141, 0.5793], ["O", 0.4654, 0.916, 0.2603], ["Al", 0.7999, 0.2272, 0.8267], ["O", 0.0965, 0.8698, 0.6653], ["O", 0.6523, 0.1312, 0.7791], ["O", 0.6678, 0.2088, 0.8699], ["O", 0.4679, 0.5718, 0.349], ["O", 0.9886, 0.0953, 0.5189], ["O", 0.0565, 0.1063, 0.8863], ["O", 0.4544, 0.3144, 0.5119], ["O", 0.5692, 0.3011, 0.6056], ["Al", 0.3859, 0.8436, 0.3165], ["O", 0.0435, 0.5371, 0.4498], ["O", 0.623, 0.2075, 0.5232], ["O", 0.424, 0.5039, 0.7912], ["O", 0.6979, 0.9974, 0.5453], ["O", 0.0046, 0.2253, 0.4091], ["O", 0.5385, 0.3139, 0.8075], ["O", 0.1292, 0.9404, 0.2782], ["O", 0.3076, 0.1355, 0.6381], ["O", 0.7422, 0.5593, 0.356], ["O", 0.6996, 0.5123, 0.5409], ["O", 0.207, 0.6401, 0.5256], ["O", 0.7702, 0.2941, 0.369], ["Al", 0.0881, 0.1336, 0.3917], ["O", 0.5114, 0.1482, 0.697], ["Al", 0.7409, 0.6627, 0.573], ["O", 0.3301, 0.041, 0.5463], ["O", 0.3555, 0.7839, 0.8619], ["O", 0.7212, 0.14, 0.671], ["Al", 0.3684, 0.6386, 0.3615], ["Al", 0.2116, 0.672, 0.5991], ["Al", 0.2034, 0.9683, 0.6119], ["Al", 0.7242, 0.3674, 0.5616], ["Al", 0.4125, 0.9572, 0.418], ["O", 0.862, 0.8259, 0.3122], ["Al", 0.3599, 0.2121, 0.4084], ["Al", 0.6569, 0.268, 0.6586], ["O", 0.0633, 0.9887, 0.5882], ["O", 0.9627, 0.2025, 0.6179], ["O", 0.2419, 0.2516, 0.4425], ["O", 0.9184, 0.8033, 0.9021], ["Al", 0.6754, 0.841, 0.5351], ["O", 0.0939, 0.9039, 0.4897], ["O", 0.9732, 0.3643, 0.7009], ["O", 0.1091, 0.8865, 0.8438], ["O", 0.2247, 0.7133, 0.669], ["Al", 0.9737, 0.7142, 0.857], ["O", 0.3948, 0.024, 0.829], ["O", 0.2339, 0.2473, 0.5628], ["O", 0.6509, 0.5822, 0.7438], ["Al", 0.9951, 0.8275, 0.4332], ["O", 0.9765, 0.6699, 0.2774], ["H", 0.9001, 0.0415, 0.2118], ["H", 0.0281, 0.625, 0.2812], ["H", 0.5116, 0.0113, 0.2547], ["H", 0.0908, 0.8457, 0.2655], ["H", 0.2591, 0.3299, 0.8947], ["H", 0.3926, 0.8807, 0.8632], ["H", 0.8238, 0.7592, 0.9097], ["H", 0.6863, 0.2709, 0.8979]]}, "structure_after_r2scan": {"lattice_angstrom": [[11.46, 0.0, 0.0], [-5.73, 9.924, 0.0], [0.0, 0.0, 25.819]], "sites_fractional": [["Mo", 0.1042, 0.6587, 0.0618], ["Se", 0.7704, 0.3268, 0.9972], ["Se", 0.7706, 0.3251, 0.1258], ["Mo", 0.2713, 0.9915, 0.0615], ["Se", 0.937, 0.6583, 0.9985], ["Se", 0.9376, 0.6587, 0.1267], ["Mo", 0.1038, 0.1579, 0.0619], ["Se", 0.7686, 0.8247, 0.9987], ["Se", 0.769, 0.8249, 0.1261], ["Mo", 0.2701, 0.492, 0.0616], ["Se", 0.9375, 0.1589, 0.9972], ["Se", 0.9371, 0.1612, 0.1249], ["Mo", 0.4368, 0.825, 0.0615], ["Se", 0.1048, 0.4933, 0.9967], ["Se", 0.1037, 0.4921, 0.126], ["Mo", 0.4377, 0.325, 0.0621], ["Se", 0.1041, 0.9915, 0.9979], ["Se", 0.1061, 0.9919, 0.1259], ["Mo", 0.6018, 0.6575, 0.0621], ["Se", 0.2708, 0.3243, 0.998], ["Se", 0.2703, 0.325, 0.1262], ["Mo", 0.7696, 0.9927, 0.0617], ["Se", 0.4363, 0.658, 0.997], ["Se", 0.4358, 0.6585, 0.1263], ["Mo", 0.6038, 0.1584, 0.0614], ["Se", 0.2701, 0.8246, 0.9967], ["Se", 0.2709, 0.8252, 0.1261], ["Mo", 0.77, 0.4924, 0.0623], ["Se", 0.4373, 0.1588, 0.997], ["Se", 0.4376, 0.1579, 0.1261], ["Mo", 0.9374, 0.8254, 0.0624], ["Se", 0.6035, 0.492, 0.9976], ["Se", 0.6032, 0.4919, 0.1266], ["Mo", 0.9378, 0.327, 0.061], ["Se", 0.6033, 0.9917, 0.9969], ["Se", 0.603, 0.9919, 0.126], ["O", 0.1247, 0.3018, 0.7886], ["Al", 0.6846, 0.1008, 0.5004], ["Al", 0.5339, 0.4318, 0.7698], ["O", 0.5262, 0.9029, 0.6888], ["Al", 0.9909, 0.2178, 0.4768], ["Al", 0.8373, 0.0753, 0.6578], ["O", 0.8956, 0.4496, 0.5241], ["O", 0.257, 0.0634, 0.7474], ["O", 0.4113, 0.1069, 0.4429], ["Al", 0.6151, 0.4578, 0.4829], ["Al", 0.9982, 0.9473, 0.5257], ["Al", 0.0661, 0.4838, 0.5268], ["Al", 0.0611, 0.2746, 0.7254], ["O", 0.8832, 0.7824, 0.7181], ["Al", 0.3753, 0.1686, 0.7048], ["Al", 0.992, 0.9747, 0.2779], ["O", 0.5867, 0.791, 0.4765], ["O", 0.3463, 0.9494, 0.3538], ["Al", 0.8039, 0.6043, 0.6993], ["O", 0.7032, 0.7871, 0.3895], ["Al", 0.4434, 0.5845, 0.5859], ["O", 0.5694, 0.5528, 0.4442], ["Al", 0.2705, 0.3428, 0.5043], ["Al", 0.9702, 0.3624, 0.6323], ["O", 0.0008, 0.0739, 0.331], ["O", 0.459, 0.6099, 0.6888], ["Al", 0.8524, 0.9305, 0.365], ["Al", 0.5966, 0.0591, 0.7164], ["O", 0.4821, 0.8352, 0.3747], ["O", 0.4012, 0.7161, 0.7559], ["O", 0.2142, 0.8029, 0.767], ["O", 0.2891, 0.8373, 0.457], ["O", 0.9658, 0.3288, 0.8737], ["O", 0.0293, 0.6151, 0.8792], ["O", 0.4357, 0.3445, 0.714], ["O", 0.8308, 0.6781, 0.6312], ["O", 0.7214, 0.4177, 0.4469], ["Al", 0.6278, 0.8892, 0.4144], ["O", 0.5785, 0.0068, 0.4473], ["O", 0.9191, 0.9251, 0.8053], ["O", 0.816, 0.3501, 0.6147], ["Al", 0.369, 0.4322, 0.6806], ["Al", 0.0194, 0.9655, 0.861], ["Al", 0.2363, 0.8846, 0.516], ["O", 0.8959, 0.6731, 0.4537], ["O", 0.9729, 0.9654, 0.4195], ["O", 0.8699, 0.1221, 0.8232], ["O", 0.1161, 0.3628, 0.507], ["Al", 0.5321, 0.673, 0.7529], ["O", 0.3884, 0.5163, 0.5203], ["Al", 0.4659, 0.1659, 0.5068], ["O", 0.8343, 0.203, 0.4665], ["Al", 0.0283, 0.4884, 0.8459], ["Al", 0.8325, 0.9975, 0.7778], ["Al", 0.8991, 0.4461, 0.732], ["Al", 0.5531, 0.1755, 0.8188], ["O", 0.3345, 0.6105, 0.4291], ["Al", 0.4696, 0.62, 0.4671], ["O", 0.6134, 0.696, 0.5728], ["O", 0.7694, 0.0265, 0.3818], ["O", 0.6887, 0.8238, 0.7698], ["Al", 0.6264, 0.6093, 0.3774], ["O", 0.2272, 0.3833, 0.8758], ["Al", 0.906, 0.698, 0.3289], ["Al", 0.0768, 0.1576, 0.5843], ["O", 0.2291, 0.105, 0.3691], ["Al", 0.412, 0.2851, 0.5934], ["O", 0.2823, 0.6759, 0.3199], ["O", 0.1967, 0.3346, 0.6832], ["Al", 0.3996, 0.7365, 0.6832], ["Al", 0.252, 0.9619, 0.7975], ["O", 0.5189, 0.3265, 0.3784], ["Al", 0.6906, 0.3826, 0.3793], ["O", 0.8322, 0.8187, 0.5317], ["Al", 0.9369, 0.8547, 0.6577], ["Al", 0.8956, 0.5256, 0.4642], ["O", 0.8464, 0.6573, 0.8165], ["O", 0.9715, 0.6152, 0.7132], ["O", 0.916, 0.1037, 0.7215], ["Al", 0.1311, 0.7602, 0.7058], ["O", 0.057, 0.8081, 0.3709], ["O", 0.188, 0.5517, 0.8134], ["O", 0.9547, 0.0078, 0.2189], ["Al", 0.8423, 0.2016, 0.3956], ["O", 0.3785, 0.6828, 0.6084], ["O", 0.8539, 0.9407, 0.6372], ["Al", 0.2979, 0.7286, 0.8021], ["O", 0.431, 0.4413, 0.6162], ["Al", 0.8079, 0.7568, 0.7791], ["Al", 0.1973, 0.9516, 0.3422], ["O", 0.0896, 0.4988, 0.5966], ["Al", 0.223, 0.6587, 0.4569], ["O", 0.7455, 0.4195, 0.7019], ["Al", 0.268, 0.4524, 0.8133], ["O", 0.8968, 0.4027, 0.7961], ["Al", 0.0446, 0.2353, 0.8543], ["O", 0.1978, 0.8197, 0.5798], ["O", 0.4721, 0.9189, 0.2599], ["Al", 0.8131, 0.2376, 0.8275], ["O", 0.1071, 0.8752, 0.6649], ["O", 0.6645, 0.1388, 0.7785], ["O", 0.6785, 0.2154, 0.8694], ["O", 0.4775, 0.574, 0.3489], ["O", 0.001, 0.1015, 0.5185], ["O", 0.0726, 0.1194, 0.8851], ["O", 0.4651, 0.3198, 0.5118], ["O", 0.5802, 0.3072, 0.6051], ["Al", 0.3947, 0.8473, 0.3162], ["O", 0.0535, 0.5415, 0.4482], ["O", 0.633, 0.2125, 0.5224], ["O", 0.4357, 0.5122, 0.791], ["O", 0.7087, 0.0027, 0.5443], ["O", 0.0156, 0.2296, 0.4086], ["O", 0.5498, 0.3201, 0.8064], ["O", 0.1369, 0.946, 0.2776], ["O", 0.3194, 0.1417, 0.6377], ["O", 0.7515, 0.5626, 0.3556], ["O", 0.7114, 0.5175, 0.5403], ["O", 0.215, 0.6467, 0.5246], ["O", 0.7813, 0.299, 0.3686], ["Al", 0.0962, 0.1359, 0.3909], ["O", 0.5228, 0.1569, 0.6968], ["Al", 0.7533, 0.6682, 0.5726], ["O", 0.3401, 0.045, 0.5452], ["O", 0.3686, 0.7899, 0.8612], ["O", 0.7312, 0.1454, 0.6704], ["Al", 0.3798, 0.6428, 0.3609], ["Al", 0.2218, 0.6775, 0.5989], ["Al", 0.2149, 0.9743, 0.6118], ["Al", 0.7344, 0.3717, 0.5612], ["Al", 0.4221, 0.9632, 0.4174], ["O", 0.8704, 0.8276, 0.3128], ["Al", 0.3693, 0.2178, 0.4079], ["Al", 0.6681, 0.275, 0.6583], ["O", 0.0761, 0.9956, 0.5875], ["O", 0.9722, 0.2088, 0.6168], ["O", 0.2533, 0.2576, 0.4427], ["O", 0.9319, 0.8188, 0.9023], ["Al", 0.6876, 0.8466, 0.535], ["O", 0.1027, 0.9043, 0.4898], ["O", 0.9843, 0.3715, 0.7007], ["O", 0.1179, 0.8936, 0.8424], ["O", 0.2332, 0.7155, 0.6689], ["Al", 0.9803, 0.7231, 0.8584], ["O", 0.4055, 0.0307, 0.8274], ["O", 0.2453, 0.2538, 0.5628], ["O", 0.6599, 0.5896, 0.7428], ["Al", 0.0046, 0.8302, 0.433], ["O", 0.9825, 0.6733, 0.2761], ["H", 0.913, 0.0603, 0.2112], ["H", 0.02, 0.615, 0.2739], ["H", 0.5144, 0.0108, 0.2491], ["H", 0.1043, 0.8552, 0.2625], ["H", 0.2709, 0.3478, 0.8972], ["H", 0.4061, 0.8861, 0.8647], ["H", 0.8426, 0.7854, 0.916], ["H", 0.6932, 0.2673, 0.9005]]}, "definitions": "The barrier for holes is the channel's valence edge less the insulator's, and that for electrons is the insulator's conduction edge less the channel's. By our own rule, the glass's valence edge passes over one filled level for every 20 anions, which in oxides usually puts it 0.2 to 0.7 eV under the highest, and with nitrogen can put it further. Its conduction edge passes over up to as many empty levels that are spread over fewer than ten atoms.", "run_times": ["r²SCAN and HSE06 on the channel in our DFT code, 2 runs (3 to 12 atoms): 10 to 58 s each on 16 vCPUs (AMD EPYC).", "melt, quench and vibrations of the glass with PET-MAD, 6 runs (125 atoms): 1,840 to 2,189 s each on 4 vCPUs (Intel Xeon).", "r²SCAN relaxation of the glass in our DFT code, 6 runs (125 atoms): 111 to 282 s each on 16 vCPUs (AMD EPYC, Intel Xeon).", "levels of the glass in our DFT code, once with HSE06 and twice with dielectric-dependent PBE0, 6 runs (125 atoms): 141 to 354 s each on 16 vCPUs (AMD EPYC, Intel Xeon).", "melt and quench of the film with PET-MAD, 16 runs (157 atoms): 1,715 to 5,771 s each on 4 vCPUs (AMD EPYC).", "relaxation of the sheet on the film with PET-MAD and D3, 16 runs (193 atoms): 701 to 1,358 s each on 4 vCPUs (AMD EPYC).", "r²SCAN+rVV10 relaxation of the stack in our DFT code, 16 runs (193 atoms): 76 to 397 s each on 16 vCPUs (AMD EPYC, Intel Xeon)."]}